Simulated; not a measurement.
{"property": "capture of carriers at a defect's level", "host": "monoclinic HfO₂", "formula": "HfO2", "space_group": "P2_1/c", "defect": "C on a site of O next to Y on a site of Hf", "symbol": "C_O–Y_Hf", "level": "(0/-1)", "lies_on": "site 1 of O's 2 kinds (4 Hf at a mean 2.20 Å in the crystal)", "method": "Every value is calculated by DFT, and not measured, in our plane-wave PAW DFT code. Each is under its method's name: the screened hybrid HSE06; DD-r²SCAN, which is r²SCAN with a share of 1/ε∞ = 0.22 of unscreened exact exchange; the middle-range hybrid HISS; or plain r²SCAN, whose gap is too narrow. The cell has 144 sites, on r²SCAN's lattice, with one mean-value k-point and smooth cutoffs centred on 510 eV (HSE06 and HISS) and 540 eV (DD-r²SCAN and r²SCAN). Each charge's start came from a search of many sites, shapes and spins in r²SCAN and HSE06, on an earlier build. HSE06 relaxed those starts. To find two states that a downhill path joins, one charge's structure is then given the other charge and relaxed. Each method relaxed both states at those spins, and followed each along the line through the minima, with closed shells kept unpolarised. Lower electronic states were searched for at both minima's structures, and not at the other points. The points take a looser SCF tolerance than the default, which moved a test's energy by under 0.2 meV. Where the carrier leaves its orbital on the defect, the difference of the two curves is extended as a straight line. Levels have Kumagai and Oba's correction (Phys. Rev. B 89, 195205), and count from that method's own band edges. The ions beyond the cell are added, as a second vibration that a point charge displaces, to the relaxation energies, Huang–Rhys factors, light, barriers and cross-sections. Cross-sections follow Alkauskas, Yan and Van de Walle (Phys. Rev. B 90, 075202), on each method's anharmonic curves. All take HSE06's electron–phonon coupling with the bands within 26 meV of the edge, uncorrected for the cell's charge, and a point charge's Sommerfeld factor at HSE06's harmonic mean mass. That analysis is by our own code. There is no spin–orbit coupling, dispersion term, vibrational entropy or narrowing of the gap by vibrations.", "lab_check": {"result": "This kind missed most of the marks that were set before it was compared with measurements. Only its levels passed. The figures are HSE06's, mostly for Si, Ge and GaN, and no gate oxide or silicon nitride was checked.", "levels": "Passed in HSE06 and DD-r²SCAN, and missed in the other two. 55 of 57 were found, and missed by 0.13 eV on average (10% of the gap), and by up to 0.67. DD-r²SCAN's missed by 0.13, HISS's by 0.18 and r²SCAN's by 0.28. Differences within a host missed by 0.14 eV, which is 90% of their mean size, though those over 0.2 eV had the right sign in 93% of pairs. The only three in oxides (Ga₂O₃ and ZnO) were all about 0.4 eV too shallow (34 to 71% of their depth). HSE06's gaps of GaN and AlN are 8% too narrow, and the other hybrids' 5 to 16% too wide. Oxides' gaps may be further off.", "relaxation_energies": "Missed. 20 were too large by 0.17 eV on average (53% of the measured mean), as an offset and not a factor, and the other hybrids' were larger still. In GaN about 0.07 eV of that comes from how the measured ones are defined. Changes within a host were good to 28%, and those over 0.1 eV had the right sign in 96% of pairs. Ten phonon energies were 37% too low, largely as they leave out the ions beyond the cell.", "light": "Missed. All 16 energies were too low, by 0.45 eV on average (17%; DD-r²SCAN's missed by 12% and HISS's by 11%) and by up to 1.3 in ZnO, though changes over 0.2 eV within a host all had the right sign. Ten widths in GaN were within 11% on average, but their order was unreliable.", "cross_sections": "Missed badly. 30 of 44 got a value. The 16 that release under three times their relaxation energy were off by a median factor of 10, and by up to 10⁵. The other 14 were off by a median factor of about 6,000, and by up to 10¹⁰ or more, nearly all too low, as were all 7 at attractive centres.", "barriers": "Missed. The cross-sections' own had a value for only 11, which missed by 0.02 eV on average, or as much as their size. Of the 16 classical barriers on the curves, 8 were under 0.1 eV, and the rest were 0.12 to 2.3 eV. So a high barrier or a small cross-section here doesn't show that the real capture is slow."}, "known_error": "A random sample, of 69 levels of 25 defects, was repeated in HSE06 in a cell about twice as large, at one k-point. In gaps over 2 eV the levels moved by 0.3% of the gap on average, the relaxation energies by 1.5% of their mean and the barriers by 5% of theirs. In narrower gaps those were 1.3%, 7% and 27%, the last mostly in a few cases. Cross-sections typically moved under twofold, but at worst by over 10⁵ (in Ge). By the later, fuller set of those repeats, about one in nine distances between the minima, and one in seven Huang–Rhys factors, moved by 10% or more. Searching 26 crossings in all coordinates changed their barriers by about 20% of their mean, and lowered 5 by over 0.1 eV. In a small cell, VASP's HSE06 repeated 172 sums of the two relaxation energies to 0.3% of their mean in the wider gaps, and to 0.5% in the narrower. In one more it ended in another electronic state, and was 55% higher. A barrier that rests on an extended curve is rough. Searching 61 defects again, with three times the random moves, found a lower state at 7 of their 183 stable charges (4%).", "definitions": "Q is the mass-weighted distance along the straight line from the higher charge's minimum (x = 0) to the lower's (x = 1). A charge's relaxation energy is its energy at the other's structure above its own minimum. Its phonon energy is from the cell's curvature along Q about that minimum, and its Huang–Rhys factor counts the phonons in its relaxation. A barrier on the curves is the least classical energy at which the two states meet, with the carrier at its band's edge. Tunnelling or a crossing off the line can make a real activation energy far lower, and a repulsive centre's field adds to it. Marcus's is (released − λ)²/4λ, for the mean relaxation energy λ, where the two are within twofold. A capture is inverted if it releases more than the final charge's relaxation energy. Light's energies are vertical ones, between the level and that band's edge. They're given where they lie in the gap and both charges keep the carrier on the defect, and don't show that it glows. A width is at half height, for a Gaussian. It takes one vibration along the line for all those in the cell, and so is narrower than they would give wherever soft and stiff ones both take part. A cross-section is for direct capture by many phonons alone, into one final structure, and is the coefficient over √(3kT/m), with the density-of-states mass. It leaves out capture through excited or hydrogen-like states, other vibrations, Auger capture and light, so a real one can be far larger. The carrier is taken to be in its band, though many oxides trap holes by themselves. A host's atom between the sites, with an empty site beside it, has sometimes just swung aside by about 1 Å, with its bonds whole. A small v is a vacancy.", "notes_with_values_in_HSE06_unless_they_name_another_method": ["In this host HSE06 traps a hole with no defect, about 0.11 eV from its band's edge. So a defect binds one only by as much as its level is deeper than that.", "Some of these results are doubtful; see the notes after them."], "band_gap_eV": {"HSE06": 5.72, "DD-r²SCAN": 6.58, "HISS": 6.58, "r²SCAN": 4.59}, "level_above_valence_band_eV": {"HSE06": 3.22, "DD-r²SCAN": 3.72, "HISS": 3.85, "r²SCAN": 2.46}, "distance_between_the_minima_u½Å": {"HSE06": 2.95, "DD-r²SCAN": 2.95, "HISS": 2.95, "r²SCAN": 2.9}, "longest_move_of_an_atom_Å": {"HSE06": 0.15, "DD-r²SCAN": 0.15, "HISS": 0.15, "r²SCAN": 0.14}, "part_of_each_relaxation_energy_from_ions_beyond_the_cell_eV": 0.28, "states": [{"charge": 0, "net_spin_μB": 1, "structure_in_HSE06": "One C lies 0.71 Å from a 4-fold site of O, with 1 O at 1.42 Å, 3 Hf at 2.12 to 2.45 Å and 1 Y at 2.53 Å. One Y lies on a 7-fold site of Hf, with 6 O at 2.16 to 2.36 Å and 1 C at 2.53 Å. Those two atoms are 2.53 Å apart.", "relaxation_energy_eV": {"HSE06": 1.22, "DD-r²SCAN": 1.25, "HISS": 1.3, "r²SCAN": 1.14}, "phonon_energy_meV": {"HSE06": 31, "DD-r²SCAN": 32, "HISS": 33, "r²SCAN": 31}, "Huang_Rhys_factor": {"HSE06": 33.0, "DD-r²SCAN": 34.0, "HISS": 35.0, "r²SCAN": 31.0}}, {"charge": -1, "net_spin_μB": 0, "structure_in_HSE06": "One C lies 0.61 Å from a 4-fold site of O, with 1 O at 1.59 Å, 3 Hf at 2.08 to 2.29 Å and 1 Y at 2.43 Å. One Y lies on a 7-fold site of Hf, with 6 O at 2.18 to 2.36 Å and 1 C at 2.43 Å. Those two atoms are 2.43 Å apart.", "relaxation_energy_eV": {"HSE06": 1.18, "DD-r²SCAN": 1.22, "HISS": 1.26, "r²SCAN": 1.12}, "phonon_energy_meV": {"HSE06": 29, "DD-r²SCAN": 30, "HISS": 30, "r²SCAN": 29}, "Huang_Rhys_factor": {"HSE06": 34.0, "DD-r²SCAN": 35.0, "HISS": 36.0, "r²SCAN": 33.0}}], "electron_capture": {"reaction": "C_O–Y_Hf(0) + e⁻ → C_O–Y_Hf(-1)", "centre": "neutral", "energy_released_eV": {"HSE06": 2.5, "DD-r²SCAN": 2.86, "HISS": 2.73, "r²SCAN": 2.13}, "Marcus's_barrier_eV": {"HSE06": 0.36, "DD-r²SCAN": 0.53, "HISS": 0.41, "r²SCAN": 0.22}, "emitted_light_eV": {"HSE06": 1.32, "DD-r²SCAN": 1.64, "HISS": 1.47, "r²SCAN": 1.01}, "its_width_at_0_K_eV": {"HSE06": 0.52, "DD-r²SCAN": 0.53, "HISS": 0.54, "r²SCAN": 0.51}, "absorbed_light_that_frees_the_carrier_eV": {"HSE06": 3.72, "DD-r²SCAN": 4.11, "HISS": 4.02, "r²SCAN": 3.27}, "direct_multiphonon_cross_section_at_300_K_cm²": {"HSE06": 4.3e-19, "DD-r²SCAN": 5.3e-21, "HISS": 9.7e-20, "r²SCAN": 1.4e-17}, "its_range_among_the_hybrids_in_decades": 1.9, "in_HSE06": {"coupling_eV_per_u½Å": 0.018, "coupling_taken_at": "C_O–Y_Hf(-1)", "Sommerfeld_factor_at_300_K": 1.0, "coefficient_at_300_K_cm³_per_s": 4e-12, "cross_section_cm²": {"150 K": 8.9e-20, "450 K": 2.1e-18}, "its_activation_energy_near_300_K_eV": 0.09}}, "hole_capture": {"reaction": "C_O–Y_Hf(-1) + h⁺ → C_O–Y_Hf(0)", "centre": "attractive", "energy_released_eV": {"HSE06": 3.22, "DD-r²SCAN": 3.72, "HISS": 3.85, "r²SCAN": 2.46}, "barrier_rests_on_an_extended_curve_in": "r²SCAN", "Marcus's_barrier_eV": {"HSE06": 0.85, "DD-r²SCAN": 1.25, "HISS": 1.3, "r²SCAN": 0.39}, "emitted_light_eV": {"HSE06": 2.0, "DD-r²SCAN": 2.47, "HISS": 2.55, "r²SCAN": 1.31}, "its_width_at_0_K_eV": {"HSE06": 0.53, "DD-r²SCAN": 0.54, "HISS": 0.55, "r²SCAN": 0.51}, "absorbed_light_that_frees_the_carrier_eV": {"HSE06": 4.4, "DD-r²SCAN": 4.94, "HISS": 5.11, "r²SCAN": 3.57}, "doubts_on_the_cross_section": "The coupling along the line is very weak, as it is where symmetry forbids it, so other vibrations, or a band just past the edge, may carry the capture. An attractive centre often captures much faster through its hydrogen-like states.", "direct_multiphonon_cross_section_at_300_K_cm²": {"HSE06": 2e-24, "DD-r²SCAN": "under 1e-24", "HISS": "under 1e-24", "r²SCAN": 4.6e-20}, "in_HSE06": {"coupling_eV_per_u½Å": 0.0012, "coupling_taken_at": "C_O–Y_Hf(0)", "Sommerfeld_factor_at_300_K": 15.0, "coefficient_at_300_K_cm³_per_s": 1.3e-17, "cross_section_cm²": {"150 K": "under 1e-24", "450 K": 4.1e-23}, "its_activation_energy_near_300_K_eV": 0.17}}, "agreement_between_methods": {"the_level_lies": {"in the gap's upper half": "HSE06, DD-r²SCAN, HISS and r²SCAN"}, "the_lower_barrier_on_the_curves_is": {"the electron's": "HSE06, DD-r²SCAN, HISS and r²SCAN"}, "the_electron's_capture_is": {"inverted": "HSE06, DD-r²SCAN, HISS and r²SCAN"}, "the_hole's_capture_is": {"inverted": "HSE06, DD-r²SCAN, HISS and r²SCAN"}, "range_of_λ_among_the_hybrids_as_percent_of_its_mean": 6}, "atoms_in_HSE06": {"orbital_that_takes_the_carrier": "By Löwdin's projections at x = 0.5 and one k-point, which can make like atoms differ, it has 49% on C1 (mostly p), 14% on O1 (mostly p) and 8% on Hf3 (mostly d), and 1% on the half of the atoms that is furthest from the defect.", "bonds_and_near_distances_that_change_most_Å_from_0_to_-1": ["Hf4–O1 2.522 → 2.336", "O1–C1 1.415 → 1.587", "Hf3–C1 2.454 → 2.294", "Hf3–O10 2.026 → 2.125", "C1–Y1 2.529 → 2.432", "Hf4–O11 2.167 → 2.225"], "columns": "atom | place at x = 0, in Å from the defect's middle | move to x = 1, in Å | moments at x = 0 and 1, in μB | Bader charges likewise", "nearest_atoms": ["C1 | -0.62 -0.76 -0.80 | 0.11 -0.01 0.01 | 0.47 0.00 | -0.65 -1.17", "Y1 | 0.62 0.76 0.80 | -0.03 -0.02 -0.03 | 0.05 0.00 | 2.25 2.23", "O1 | -1.88 -1.07 -1.36 | -0.01 -0.13 -0.08 | 0.19 0.00 | -1.22 -1.21", "Hf1 | -1.64 -1.91 0.67 | 0.04 0.06 -0.04 | 0.04 0.00 | 2.63 2.60", "Hf2 | -1.03 0.62 -2.41 | -0.02 -0.04 0.07 | 0.03 0.00 | 2.65 2.64", "O2 | 2.45 -0.32 1.19 | 0.00 0.00 -0.01 | 0.00 0.00 | -1.37 -1.37", "O3 | 1.89 2.41 0.09 | 0.00 -0.01 -0.01 | 0.00 0.00 | -1.36 -1.37", "O4 | -0.97 1.98 1.87 | -0.01 0.00 0.00 | 0.00 0.00 | -1.42 -1.42", "O5 | 1.44 1.50 2.79 | -0.01 -0.01 0.00 | 0.00 0.00 | -1.36 -1.36", "O6 | -0.49 -0.82 2.15 | 0.00 0.01 0.01 | 0.01 0.00 | -1.41 -1.41", "O7 | -0.47 2.00 -0.90 | -0.01 0.04 -0.01 | 0.02 0.00 | -1.41 -1.41", "Hf3 | 1.09 -2.22 -1.78 | -0.08 0.04 0.02 | 0.10 0.00 | 2.72 2.70", "O8 | -0.47 -3.38 -0.73 | 0.00 -0.07 0.00 | 0.02 0.00 | -1.40 -1.40", "O9 | 0.50 -0.70 -3.26 | 0.00 0.00 -0.03 | 0.01 0.00 | -1.41 -1.41", "Hf4 | -4.07 -2.25 -1.76 | 0.10 0.03 0.01 | 0.01 0.00 | 2.76 2.77", "O10 | 2.29 -3.69 -2.48 | -0.01 -0.04 0.00 | 0.01 0.00 | -1.35 -1.37", "O11 | -5.13 -3.24 -3.37 | 0.02 0.01 0.00 | 0.00 0.00 | -1.40 -1.41"]}, "curves_in_HSE06": {"columns": "x | Q in u½Å | the cell's energy in eV above its own minimum, of C_O–Y_Hf(0) | of C_O–Y_Hf(-1). Brackets mark a point that the curve leaves out, as one charge's electrons are changing their state there or before it, and a dash one that wasn't obtained.", "points": ["-1.47 | -4.35 | 2.623 | (5.637)", "-1.11 | -3.28 | 1.419 | 4.118", "-0.75 | -2.21 | 0.616 | 2.804", "-0.38 | -1.12 | 0.151 | 1.722", "0.00 | 0.00 | 0.000 | 0.897", "0.25 | 0.74 | 0.062 | 0.501", "0.50 | 1.48 | 0.243 | 0.222", "0.75 | 2.22 | 0.534 | 0.055", "1.00 | 2.95 | 0.931 | 0.000", "1.40 | 4.13 | 1.767 | 0.139", "1.83 | 5.39 | 2.922 | 0.602", "2.26 | 6.67 | 4.310 | 1.405", "2.70 | 7.99 | (5.585) | 2.608"]}, "host_crystal": {"primitive_cell_Å": ["5.1136 0.0000 -0.0068", "0.0000 5.1816 0.0000", "-0.8647 0.0000 5.2237"], "supercell_matrix": [[-1, 2, -1], [1, 2, 1], [2, -1, -1]], "nearest_image_Å": 12.4, "means_over_directions_in_r²SCAN": {"optical_permittivity": 4.55, "static_permittivity": 17.6, "mean_longitudinal_optical_phonon_meV": 83}, "masses_of_one_band_and_valley_in_HSE06": {"electron": {"density_of_states": 1.6, "harmonic_mean": 1.3}, "hole": {"density_of_states": 3.1, "harmonic_mean": 2.7}}}, "notes_on_the_results": {"notes_with_values_in_HSE06_unless_they_name_another_method": ["This C_O–Y_Hf(0) lies 0.22 eV above the lowest that was found at that charge, which lies on site 2 of O's 2 kinds (3 Hf at a mean 2.08 Å in the crystal). The level between the two charges' lowest states, which needs a change of site, is at 3.43 eV from the valence band's edge.", "C_O–Y_Hf(-1) is never the lowest charge (a negative U), by at least 0.03 eV: 0 and -2 are equal at 3.40 eV from the valence band's edge, though their lowest states and its own aren't all on one kind of site."]}, "run_times": ["HSE06 relaxation and search for lower electronic states in our DFT code, 4 runs (144 atoms): 33 to 35 s each on one H100.", "HSE06 in our DFT code: both charges' relaxations, the points of both curves, and the searches for lower electronic states (144 atoms): 235 s on one H100.", "HSE06 relaxation of the perfect supercell, and band edges in the primitive cell, in our DFT code (144 atoms): 19 s on one H200.", "HSE06 electron–phonon couplings with the band edges in our DFT code (144 atoms): 180 s on one H100.", "DD-r²SCAN in our DFT code: both charges' relaxations, the points of both curves, and the searches for lower electronic states (144 atoms): 315 s on one H100.", "DD-r²SCAN relaxation of the perfect supercell, and band edges in the primitive cell, in our DFT code (144 atoms): 17 s on one H200.", "HISS in our DFT code: both charges' relaxations, the points of both curves, and the searches for lower electronic states (144 atoms): 326 s on one H100.", "HISS relaxation of the perfect supercell, and band edges in the primitive cell, in our DFT code (144 atoms): 49 s on one H200.", "r²SCAN in our DFT code: both charges' relaxations, the points of both curves, and the searches for lower electronic states (144 atoms): 1,376 s on 32 vCPUs (AMD EPYC 9755).", "r²SCAN relaxation of the perfect supercell, and band edges in the primitive cell, in our DFT code (144 atoms): 20 s on 32 vCPUs (AMD EPYC)."]}